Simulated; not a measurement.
{"formula": "La(OH)2F", "space_group": "P2_1/m", "property": "Bader charges", "method": {"name": "r²SCAN, with Bader's analysis of the density", "program": "our DFT code", "known_error": "In our tests on over 100 crystals, our DFT code's and VASP's mean charges of an element differed by 0.01 e in the median, and by about 0.3 e at most, in perchlorates, where our DFT code's match a calculation with all the electrons."}, "notes": ["A Bader charge is not an oxidation state: in a salt it's usually smaller, and in an alloy it also counts how the atoms share the space.", "Our own script averages the atoms' charges, and gives any maximum of the density on a bond between two like atoms of a non-metal or metalloid to those atoms.", "The remaining notes are on the crystal's structure and ground state.", "The gap in r²SCAN is typically 20 to 30% too narrow, by our tests."], "values": {"mean_charges_e": {"La": 2.3, "O": -1.28, "H": 0.55, "F": -0.82}, "mean_basin_volumes_Å3": {"La": 17.3, "O": 14.8, "H": 3.6, "F": 14.6}}, "structure": {"cell": {"a": 6.369, "b": 3.856, "c": 6.493, "beta": 120.32}, "sites": [["La", "2e", 0.162, 0.25, 0.3277], ["O", "2e", 0.108, 0.25, 0.917], ["O", "2e", 0.8044, 0.25, 0.3914], ["H", "2e", 0.2432, 0.25, 0.8899], ["H", "2e", 0.6415, 0.25, 0.2566], ["F", "2e", 0.5794, 0.25, 0.6806]], "relaxed_in": "r²SCAN", "starting_structure": "a calculated one, made by putting other elements into a structure from the Materials Project or the Crystallography Open Database and relaxing it with the learned potential PET-OMat"}, "ground_state": {"method": "r²SCAN", "program": "our DFT code", "energy_above_hull_meV_per_atom": 0, "magnetic_order": "none"}, "run_times": {"this_property": ["Our DFT code, r²SCAN single point with Bader charges (12 atoms, 288 k-points): 31 s on 4 vCPUs (Intel Xeon)."]}}